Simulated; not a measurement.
{"formula": "Tb16B4Br23", "space_group": "C2/m", "property": "surface energy and work function", "of": {"face": "(1 1 0)", "terminations": ["3 Br (out of 9 Br), with 5 Tb at 1.87 Å beneath it as cut", "6 Br (out of 9 Br), with 5 Tb at 1.87 Å beneath it as cut"]}, "method": {"name": "r²SCAN+rVV10 on a slab", "program": "our DFT code", "known_error": "In our r²SCAN tests on four faces of Fe and Ni, work functions were 0.25 to 1.0 eV too low, and Fe's mean surface energy matched measurement; other magnets' are untested."}, "notes": ["The slab was started in the crystal's magnetic order, and no other was tried at the face.", "The surface stress is rough: in our test on one face of a metal, it went from 0.8 to 1.9 N/m with the mesh and the thickness.", "The cut isn't flat, but goes round some atoms.", "The cut breaks 8.1 Tb–Br (2.90 to 3.05 Å) bonds per nm², for the two new faces together.", "The slab's two sides differ, so its energy and stress are their means, and any pair of numbers is in the order of the terminations.", "The slab is bare and stoichiometric. A learned potential (PET-OMat) chose its cut and starting positions, from which r²SCAN+rVV10 relaxed it, with its middle held. A reconstruction may have been missed, and no other thickness was tried.", "The remaining notes are on the crystal's structure and ground state.", "Tb is calculated as trivalent, with its 4f electrons held in the core, so their moment and levels are left out. Its PAW file is pslibrary's, regenerated with an added f projector that was set by agreement with VASP.", "Without a U, r²SCAN+rVV10 can turn an insulating oxide or halide with moments into a metal.", "r²SCAN+rVV10 can give a metal moments that are too large, or that the real one lacks, and can choose the wrong order."], "caution": "Some of these results are doubtful; see the notes after them.", "values": {"mean_surface_energy_J_per_m2": 0.45, "work_function_eV": [3.44, 4.59], "mean_tensile_surface_stress_averaged_over_directions_N_per_m": 0.1, "outer_atoms_move_out_from_slab_middle_A": [{"Br": 0.05}, {"Br": {"least": -0.21, "greatest": -0.03}}]}, "structure": {"cell": {"a": 17.463, "b": 11.994, "c": 11.891, "beta": 104.07}, "sites": [["Tb", "4i", 0.1859, 0, 0.7249], ["Tb", "4i", 0.4947, 0, 0.8479], ["Tb", "8j", 0.0007, 0.1918, 0.8463], ["Tb", "8j", 0.1499, 0.3496, 0.0625], ["Tb", "8j", 0.1624, 0.3513, 0.3744], ["B", "4g", 0, 0.3292, 0], ["B", "4i", 0.332, 0, 0.7705], ["Br", "2a", 0, 0, 0], ["Br", "4i", 0.0096, 0, 0.6836], ["Br", "4i", 0.3303, 0, 0.1163], ["Br", "4i", 0.3341, 0, 0.4432], ["Br", "8j", 0.0051, 0.3347, 0.6603], ["Br", "8j", 0.1662, 0.1616, 0.225], ["Br", "8j", 0.1677, 0.1704, 0.5552], ["Br", "8j", 0.1711, 0.168, 0.8945]], "relaxed_in": "r²SCAN+rVV10", "starting_structure": "a measured one from the Crystallography Open Database", "slab": {"atoms": 86, "thickness_A": 19.6, "surface_cell": {"a": 10.59, "b": 11.89, "gamma": 101.6}}}, "ground_state": {"method": "r²SCAN+rVV10", "program": "our DFT code", "energy_above_hull_meV_per_atom": 1, "magnetic_order_without_4f_moments": "ferromagnetic", "kind_of_order_is_decided_in_this_method": false}, "notes_on_the_results": {"notes": ["Relaxing moves Br atoms by up to 1.7 Å, so the values are of a face that has rearranged, and may no longer end as it was cut.", "Another cut of this face gives 0.41 J/m², as the mean of its two sides.", "The remaining notes are on the crystal's structure and ground state.", "The magnetic order is undecided, since a rougher run with opposed spins, which are slight within the atomic spheres, ended near or below parallel spins and wasn't followed up."]}, "run_times": {"this_property": ["The learned potential PET-OMat, first guess at the structure, which DFT may not use (43 atoms): 9 s on 4 vCPUs (Intel Xeon).", "The learned potential PET-OMat, screening and relaxations of candidate slabs, 4 runs: from 2.6 min (at most 96 atoms, 1 face) to 7.4 min (at most 172 atoms, 2 faces) on 16 vCPUs (AMD EPYC), summing to 20 min.", "Our DFT code, r²SCAN+rVV10 relaxation in a fixed cell (43 atoms, 16 k-points, spin-polarised, cell with vacuum, 4 steps): 1.7 min on 16 vCPUs (AMD EPYC).", "Our DFT code, r²SCAN+rVV10 relaxation in a fixed cell, 4 runs (86 atoms, spin-polarised, cell with vacuum): from 13 min (16 k-points, 5 steps) to 24 min (16 k-points, 9 steps) on 32 vCPUs (Intel Xeon), summing to 78 min.", "Our DFT code, r²SCAN+rVV10 single point, 4 runs (43 atoms, spin-polarised): from 1.9 min (36 k-points, cell with vacuum) to 5.2 min (210 k-points) on 16 vCPUs (AMD EPYC), summing to 15 min.", "Our DFT code, r²SCAN+rVV10 single point, 4 runs (86 atoms, spin-polarised, cell with vacuum): from 20 min (24 k-points) to 39 min (30 k-points) on 32 vCPUs (Intel Xeon), summing to 1.8 h.", "Together these used 110 vCPU-hours.", "These runs were for 5 cuts of its faces together."]}}